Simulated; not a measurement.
{"series": "H₂S splitting across the bonds of amorphous silicon oxycarbide with 9% C and no H", "what_changes": "the bond", "about": "These values are gathered from the members' own records, and the series may have further members that aren't given here. A pair of members is compared in the methods that have both. The methods disagree on it if two put it in opposite orders, each by more than any stated margin, and it's otherwise too close to tell if one is within that margin. Signs are counted likewise. A percentage is null where the mean size is within the margin. Agreement between methods doesn't show that they're right.", "quantities": [{"quantity": "the lowest top over the free gas, in eV", "methods_and_checks": ["Plane-wave PAW DFT in VASP 6.6.1, at Γ, in periodic amorphous cells with no surface, which a learned potential quenched or annealed and DFT relaxed. The learned potential PET-MAD searched the bonds, and r²SCAN+rVV10 repeated a few. The other methods are single points at its structures. A molecule H–Y splits across a bond M–X, to give M–Y and X–H. It reacts, with no second one to help it, and energies have no zero-point term. A top is a path's highest saddle, and its barrier counts from the lowest minimum found before it, inside the film. A lowest value is among the few bonds that DFT repeated, and a typical one is a mean over about three near the potential's median. Energies over the free gas include the strain of making room in a cell of fixed volume, which a surface would spare, and which can outweigh the bonds' own energies in a dense film or for a large molecule. At a metal, Y usually ends among several cations, of which M is only one and needn't be the nearest, so a film's different bonds can give much the same products. In a silicate X may have no second Si, so that the reaction there cuts no bridge between two Si. These reactions missed our thin check against measurements: the lowest energies of reaction were about 1.1 eV (530%) too low, the measured ones lay between our lowest and typical ones, and one of three orders was wrong. In small molecules all four functionals put such tops about 0.2 eV (15%) under CCSD(T)'s, so their agreement doesn't bound the error. A typical value is also unsure by about 0.2 eV (11 to 27%), from the choice of bonds. In films with a metal, a harder search moved values by up to 0.4 eV (about half their size), and a large molecule's typical ones by far more."], "members": [{"member": "Si–C", "r²SCAN+rVV10": 1.52, "r²SCAN": 1.88, "rev-vdW-DF2": 1.46, "PBE0-D3(BJ)": 1.49}, {"member": "Si–O", "r²SCAN+rVV10": 0.45, "r²SCAN": 0.78, "rev-vdW-DF2": 0.44, "PBE0-D3(BJ)": 0.42}], "agreement": {"margin": 0.1, "all methods": {"on_each_member's_sign": {"agree": 2, "disagree": 0}, "on_each_pair's_order": {"agree": 1, "disagree": 0}}, "r²SCAN against r²SCAN+rVV10": {"on_each_member's_sign": {"agree": 2, "disagree": 0}, "on_each_pair's_order": {"agree": 1, "disagree": 0}, "mean_difference": 0.345, "mean_absolute_difference_as_percent_of_the_mean_size": 35.0, "mean_absolute_difference_in_changes_between_members_as_percent_of_their_mean_size": 2.8}, "rev-vdW-DF2 against r²SCAN+rVV10": {"on_each_member's_sign": {"agree": 2, "disagree": 0}, "on_each_pair's_order": {"agree": 1, "disagree": 0}, "mean_difference": -0.035, "mean_absolute_difference_as_percent_of_the_mean_size": 3.6, "mean_absolute_difference_in_changes_between_members_as_percent_of_their_mean_size": 4.7}, "PBE0-D3(BJ) against r²SCAN+rVV10": {"on_each_member's_sign": {"agree": 2, "disagree": 0}, "on_each_pair's_order": {"agree": 1, "disagree": 0}, "mean_difference": -0.03, "mean_absolute_difference_as_percent_of_the_mean_size": 3.0, "mean_absolute_difference_in_changes_between_members_as_percent_of_their_mean_size": 0.0}}}, {"quantity": "the barrier at the bond with the lowest top, in eV", "methods_and_checks": ["Plane-wave PAW DFT in VASP 6.6.1, at Γ, in periodic amorphous cells with no surface, which a learned potential quenched or annealed and DFT relaxed. The learned potential PET-MAD searched the bonds, and r²SCAN+rVV10 repeated a few. The other methods are single points at its structures. A molecule H–Y splits across a bond M–X, to give M–Y and X–H. It reacts, with no second one to help it, and energies have no zero-point term. A top is a path's highest saddle, and its barrier counts from the lowest minimum found before it, inside the film. A lowest value is among the few bonds that DFT repeated, and a typical one is a mean over about three near the potential's median. Energies over the free gas include the strain of making room in a cell of fixed volume, which a surface would spare, and which can outweigh the bonds' own energies in a dense film or for a large molecule. At a metal, Y usually ends among several cations, of which M is only one and needn't be the nearest, so a film's different bonds can give much the same products. In a silicate X may have no second Si, so that the reaction there cuts no bridge between two Si. These reactions missed our thin check against measurements: the lowest energies of reaction were about 1.1 eV (530%) too low, the measured ones lay between our lowest and typical ones, and one of three orders was wrong. In small molecules all four functionals put such tops about 0.2 eV (15%) under CCSD(T)'s, so their agreement doesn't bound the error. A typical value is also unsure by about 0.2 eV (11 to 27%), from the choice of bonds. In films with a metal, a harder search moved values by up to 0.4 eV (about half their size), and a large molecule's typical ones by far more."], "members": [{"member": "Si–C", "r²SCAN+rVV10": 1.98, "r²SCAN": 2.04, "rev-vdW-DF2": 1.91, "PBE0-D3(BJ)": 1.98}, {"member": "Si–O", "r²SCAN+rVV10": 0.94, "r²SCAN": 0.96, "rev-vdW-DF2": 0.92, "PBE0-D3(BJ)": 0.95}], "agreement": {"margin": 0.1, "all methods": {"on_each_member's_sign": {"agree": 2, "disagree": 0}, "on_each_pair's_order": {"agree": 1, "disagree": 0}}, "r²SCAN against r²SCAN+rVV10": {"on_each_member's_sign": {"agree": 2, "disagree": 0}, "on_each_pair's_order": {"agree": 1, "disagree": 0}, "mean_difference": 0.04, "mean_absolute_difference_as_percent_of_the_mean_size": 2.7, "mean_absolute_difference_in_changes_between_members_as_percent_of_their_mean_size": 3.8}, "rev-vdW-DF2 against r²SCAN+rVV10": {"on_each_member's_sign": {"agree": 2, "disagree": 0}, "on_each_pair's_order": {"agree": 1, "disagree": 0}, "mean_difference": -0.045, "mean_absolute_difference_as_percent_of_the_mean_size": 3.1, "mean_absolute_difference_in_changes_between_members_as_percent_of_their_mean_size": 4.8}, "PBE0-D3(BJ) against r²SCAN+rVV10": {"on_each_member's_sign": {"agree": 2, "disagree": 0}, "on_each_pair's_order": {"agree": 1, "disagree": 0}, "mean_difference": 0.005, "mean_absolute_difference_as_percent_of_the_mean_size": 0.3, "mean_absolute_difference_in_changes_between_members_as_percent_of_their_mean_size": 1.0}}}, {"quantity": "the lowest energy of reaction, in eV", "methods_and_checks": ["Plane-wave PAW DFT in VASP 6.6.1, at Γ, in periodic amorphous cells with no surface, which a learned potential quenched or annealed and DFT relaxed. The learned potential PET-MAD searched the bonds, and r²SCAN+rVV10 repeated a few. The other methods are single points at its structures. A molecule H–Y splits across a bond M–X, to give M–Y and X–H. It reacts, with no second one to help it, and energies have no zero-point term. A top is a path's highest saddle, and its barrier counts from the lowest minimum found before it, inside the film. A lowest value is among the few bonds that DFT repeated, and a typical one is a mean over about three near the potential's median. Energies over the free gas include the strain of making room in a cell of fixed volume, which a surface would spare, and which can outweigh the bonds' own energies in a dense film or for a large molecule. At a metal, Y usually ends among several cations, of which M is only one and needn't be the nearest, so a film's different bonds can give much the same products. In a silicate X may have no second Si, so that the reaction there cuts no bridge between two Si. These reactions missed our thin check against measurements: the lowest energies of reaction were about 1.1 eV (530%) too low, the measured ones lay between our lowest and typical ones, and one of three orders was wrong. In small molecules all four functionals put such tops about 0.2 eV (15%) under CCSD(T)'s, so their agreement doesn't bound the error. A typical value is also unsure by about 0.2 eV (11 to 27%), from the choice of bonds. In films with a metal, a harder search moved values by up to 0.4 eV (about half their size), and a large molecule's typical ones by far more."], "members": [{"member": "Si–C", "r²SCAN+rVV10": -2.01, "r²SCAN": -1.79, "rev-vdW-DF2": -1.83, "PBE0-D3(BJ)": -2.04}, {"member": "Si–O", "r²SCAN+rVV10": -0.9, "r²SCAN": -0.63, "rev-vdW-DF2": -0.61, "PBE0-D3(BJ)": -1.1}], "agreement": {"margin": 0.1, "all methods": {"on_each_member's_sign": {"agree": 2, "disagree": 0}, "on_each_pair's_order": {"agree": 1, "disagree": 0}}, "r²SCAN against r²SCAN+rVV10": {"on_each_member's_sign": {"agree": 2, "disagree": 0}, "on_each_pair's_order": {"agree": 1, "disagree": 0}, "mean_difference": 0.245, "mean_absolute_difference_as_percent_of_the_mean_size": 16.8, "mean_absolute_difference_in_changes_between_members_as_percent_of_their_mean_size": 4.5}, "rev-vdW-DF2 against r²SCAN+rVV10": {"on_each_member's_sign": {"agree": 2, "disagree": 0}, "on_each_pair's_order": {"agree": 1, "disagree": 0}, "mean_difference": 0.235, "mean_absolute_difference_as_percent_of_the_mean_size": 16.2, "mean_absolute_difference_in_changes_between_members_as_percent_of_their_mean_size": 9.9}, "PBE0-D3(BJ) against r²SCAN+rVV10": {"on_each_member's_sign": {"agree": 2, "disagree": 0}, "on_each_pair's_order": {"agree": 1, "disagree": 0}, "mean_difference": -0.115, "mean_absolute_difference_as_percent_of_the_mean_size": 7.9, "mean_absolute_difference_in_changes_between_members_as_percent_of_their_mean_size": 15.3}}}, {"quantity": "a typical top over the free gas, in eV", "methods_and_checks": ["Plane-wave PAW DFT in VASP 6.6.1, at Γ, in periodic amorphous cells with no surface, which a learned potential quenched or annealed and DFT relaxed. The learned potential PET-MAD searched the bonds, and r²SCAN+rVV10 repeated a few. The other methods are single points at its structures. A molecule H–Y splits across a bond M–X, to give M–Y and X–H. It reacts, with no second one to help it, and energies have no zero-point term. A top is a path's highest saddle, and its barrier counts from the lowest minimum found before it, inside the film. A lowest value is among the few bonds that DFT repeated, and a typical one is a mean over about three near the potential's median. Energies over the free gas include the strain of making room in a cell of fixed volume, which a surface would spare, and which can outweigh the bonds' own energies in a dense film or for a large molecule. At a metal, Y usually ends among several cations, of which M is only one and needn't be the nearest, so a film's different bonds can give much the same products. In a silicate X may have no second Si, so that the reaction there cuts no bridge between two Si. These reactions missed our thin check against measurements: the lowest energies of reaction were about 1.1 eV (530%) too low, the measured ones lay between our lowest and typical ones, and one of three orders was wrong. In small molecules all four functionals put such tops about 0.2 eV (15%) under CCSD(T)'s, so their agreement doesn't bound the error. A typical value is also unsure by about 0.2 eV (11 to 27%), from the choice of bonds. In films with a metal, a harder search moved values by up to 0.4 eV (about half their size), and a large molecule's typical ones by far more."], "members": [{"member": "Si–C", "note": "It's over 3 bonds. The potential found a path of this reaction's own at only 15 of 24 random bonds.", "r²SCAN+rVV10": 2.69, "r²SCAN": 3.04, "rev-vdW-DF2": 2.66, "PBE0-D3(BJ)": 2.66}, {"member": "Si–O", "note": "It's over 3 bonds. A doubt at one of them: The path's stretches weren't all joined by saddles' own descents, so it may have a further hump.", "r²SCAN+rVV10": 2.41, "r²SCAN": 2.77, "rev-vdW-DF2": 2.37, "PBE0-D3(BJ)": 2.26}], "agreement": {"margin": 0.1, "all methods": {"on_each_member's_sign": {"agree": 2, "disagree": 0}, "on_each_pair's_order": {"agree": 1, "disagree": 0}}, "r²SCAN against r²SCAN+rVV10": {"on_each_member's_sign": {"agree": 2, "disagree": 0}, "on_each_pair's_order": {"agree": 1, "disagree": 0}, "mean_difference": 0.355, "mean_absolute_difference_as_percent_of_the_mean_size": 13.9, "mean_absolute_difference_in_changes_between_members_as_percent_of_their_mean_size": 3.6}, "rev-vdW-DF2 against r²SCAN+rVV10": {"on_each_member's_sign": {"agree": 2, "disagree": 0}, "on_each_pair's_order": {"agree": 1, "disagree": 0}, "mean_difference": -0.035, "mean_absolute_difference_as_percent_of_the_mean_size": 1.4, "mean_absolute_difference_in_changes_between_members_as_percent_of_their_mean_size": 3.6}, "PBE0-D3(BJ) against r²SCAN+rVV10": {"on_each_member's_sign": {"agree": 2, "disagree": 0}, "on_each_pair's_order": {"agree": 1, "disagree": 0}, "mean_difference": -0.09, "mean_absolute_difference_as_percent_of_the_mean_size": 3.5, "mean_absolute_difference_in_changes_between_members_as_percent_of_their_mean_size": 42.9}}}, {"quantity": "a typical barrier, in eV", "methods_and_checks": ["Plane-wave PAW DFT in VASP 6.6.1, at Γ, in periodic amorphous cells with no surface, which a learned potential quenched or annealed and DFT relaxed. The learned potential PET-MAD searched the bonds, and r²SCAN+rVV10 repeated a few. The other methods are single points at its structures. A molecule H–Y splits across a bond M–X, to give M–Y and X–H. It reacts, with no second one to help it, and energies have no zero-point term. A top is a path's highest saddle, and its barrier counts from the lowest minimum found before it, inside the film. A lowest value is among the few bonds that DFT repeated, and a typical one is a mean over about three near the potential's median. Energies over the free gas include the strain of making room in a cell of fixed volume, which a surface would spare, and which can outweigh the bonds' own energies in a dense film or for a large molecule. At a metal, Y usually ends among several cations, of which M is only one and needn't be the nearest, so a film's different bonds can give much the same products. In a silicate X may have no second Si, so that the reaction there cuts no bridge between two Si. These reactions missed our thin check against measurements: the lowest energies of reaction were about 1.1 eV (530%) too low, the measured ones lay between our lowest and typical ones, and one of three orders was wrong. In small molecules all four functionals put such tops about 0.2 eV (15%) under CCSD(T)'s, so their agreement doesn't bound the error. A typical value is also unsure by about 0.2 eV (11 to 27%), from the choice of bonds. In films with a metal, a harder search moved values by up to 0.4 eV (about half their size), and a large molecule's typical ones by far more."], "members": [{"member": "Si–C", "note": "It's over 3 bonds. The potential found a path of this reaction's own at only 15 of 24 random bonds.", "r²SCAN+rVV10": 3.13, "r²SCAN": 3.19, "rev-vdW-DF2": 3.08, "PBE0-D3(BJ)": 3.14}, {"member": "Si–O", "note": "It's over 3 bonds. A doubt at one of them: The path's stretches weren't all joined by saddles' own descents, so it may have a further hump.", "r²SCAN+rVV10": 2.88, "r²SCAN": 2.94, "rev-vdW-DF2": 2.83, "PBE0-D3(BJ)": 2.77}], "agreement": {"margin": 0.1, "all methods": {"on_each_member's_sign": {"agree": 2, "disagree": 0}, "on_each_pair's_order": {"agree": 1, "disagree": 0}}, "r²SCAN against r²SCAN+rVV10": {"on_each_member's_sign": {"agree": 2, "disagree": 0}, "on_each_pair's_order": {"agree": 1, "disagree": 0}, "mean_difference": 0.06, "mean_absolute_difference_as_percent_of_the_mean_size": 2.0, "mean_absolute_difference_in_changes_between_members_as_percent_of_their_mean_size": 0.0}, "rev-vdW-DF2 against r²SCAN+rVV10": {"on_each_member's_sign": {"agree": 2, "disagree": 0}, "on_each_pair's_order": {"agree": 1, "disagree": 0}, "mean_difference": -0.05, "mean_absolute_difference_as_percent_of_the_mean_size": 1.7, "mean_absolute_difference_in_changes_between_members_as_percent_of_their_mean_size": 0.0}, "PBE0-D3(BJ) against r²SCAN+rVV10": {"on_each_member's_sign": {"agree": 2, "disagree": 0}, "on_each_pair's_order": {"agree": 1, "disagree": 0}, "mean_difference": -0.05, "mean_absolute_difference_as_percent_of_the_mean_size": 2.0, "mean_absolute_difference_in_changes_between_members_as_percent_of_their_mean_size": 48.0}}}, {"quantity": "a typical energy of reaction, in eV", "methods_and_checks": ["Plane-wave PAW DFT in VASP 6.6.1, at Γ, in periodic amorphous cells with no surface, which a learned potential quenched or annealed and DFT relaxed. The learned potential PET-MAD searched the bonds, and r²SCAN+rVV10 repeated a few. The other methods are single points at its structures. A molecule H–Y splits across a bond M–X, to give M–Y and X–H. It reacts, with no second one to help it, and energies have no zero-point term. A top is a path's highest saddle, and its barrier counts from the lowest minimum found before it, inside the film. A lowest value is among the few bonds that DFT repeated, and a typical one is a mean over about three near the potential's median. Energies over the free gas include the strain of making room in a cell of fixed volume, which a surface would spare, and which can outweigh the bonds' own energies in a dense film or for a large molecule. At a metal, Y usually ends among several cations, of which M is only one and needn't be the nearest, so a film's different bonds can give much the same products. In a silicate X may have no second Si, so that the reaction there cuts no bridge between two Si. These reactions missed our thin check against measurements: the lowest energies of reaction were about 1.1 eV (530%) too low, the measured ones lay between our lowest and typical ones, and one of three orders was wrong. In small molecules all four functionals put such tops about 0.2 eV (15%) under CCSD(T)'s, so their agreement doesn't bound the error. A typical value is also unsure by about 0.2 eV (11 to 27%), from the choice of bonds. In films with a metal, a harder search moved values by up to 0.4 eV (about half their size), and a large molecule's typical ones by far more."], "members": [{"member": "Si–C", "note": "It's over 3 bonds. The potential found a path of this reaction's own at only 15 of 24 random bonds.", "r²SCAN": 1.44, "rev-vdW-DF2": 1.14, "PBE0-D3(BJ)": 1.03}, {"member": "Si–O", "note": "It's over 3 bonds.", "r²SCAN+rVV10": 1.54, "r²SCAN": 1.88, "rev-vdW-DF2": 1.65, "PBE0-D3(BJ)": 1.29}]}]}